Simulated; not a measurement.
{"series": "CH3NHCH2CH2* → CH3NHCH2CH* + H*, on the clean faces of conductors", "what_changes": "the face", "about": "These values are gathered from the members' own records, and the series may have further members that aren't given here. A pair of members is compared in the methods that have both. The methods disagree on it if two put it in opposite orders, each by more than any stated margin, and it's otherwise too close to tell if one is within that margin. Signs are counted likewise. A percentage is null where the mean size is within the margin. Agreement between methods doesn't show that they're right.", "quantities": [{"quantity": "the reaction's energy, in eV", "methods_and_checks": ["Plane-wave PAW DFT. rev-vdW-DF2 made the structures and vibrations, from starts that learned potentials proposed, and r²SCAN+rVV10, optB88-vdW and RPBE are single points on those structures. optB88-vdW is close kin to rev-vdW-DF2, so their agreement shows little, and RPBE has no dispersion, so it binds large fragments too weakly. A star marks what is adsorbed. Each fragment is alone in its cell on a clean face, where a film that grows is crowded and rough. Energies are electronic, with no zero-point energy unless they say so. Against 9 binding energies of H, O and small molecules on Ru, Rh and Ir, derived from measurements, the mean absolute error was 0.33 eV (29% of the mean size) in rev-vdW-DF2, 0.49 (43%) in r²SCAN+rVV10, 0.33 (29%) in optB88-vdW and 0.29 (25%) in RPBE. In rev-vdW-DF2, all of them were too strong. RPBE's error is mostly that of NH₃ and two alkanes, which it binds too weakly or not at all. In rev-vdW-DF2, 7 differences between them of over 0.2 eV (0.61 on average) were 25% off, and 100% had the right sign. So rev-vdW-DF2 missed our pass mark (0.2 eV and 25%, with differences under 50% off and 85% right in sign). Trends between faces are barely tested. No measured case had a halogen, a precursor or a large ligand, or was on Mo or a compound."], "members": [{"member": "Ni(111)", "rev-vdW-DF2": -0.17, "r²SCAN+rVV10": -0.21, "optB88-vdW": -0.03, "RPBE": 0.02}, {"member": "NiSi(111)", "rev-vdW-DF2": -0.22, "r²SCAN+rVV10": -0.36, "optB88-vdW": -0.2, "RPBE": -0.14}], "agreement": {"margin": 0.05, "all methods but RPBE": {"on_each_member's_sign": {"agree": 1, "disagree": 0, "too_close_to_tell": 1}, "on_each_pair's_order": {"agree": 0, "disagree": 0, "too_close_to_tell": 1}}, "all methods": {"on_each_member's_sign": {"agree": 1, "disagree": 0, "too_close_to_tell": 1}, "on_each_pair's_order": {"agree": 0, "disagree": 0, "too_close_to_tell": 1}}, "r²SCAN+rVV10 against rev-vdW-DF2": {"on_each_member's_sign": {"agree": 2, "disagree": 0}, "on_each_pair's_order": {"agree": 0, "disagree": 0, "too_close_to_tell": 1}, "mean_difference": -0.09, "mean_absolute_difference_as_percent_of_the_mean_size": 46.2, "mean_absolute_difference_in_changes_between_members_as_percent_of_their_mean_size": null}, "optB88-vdW against rev-vdW-DF2": {"on_each_member's_sign": {"agree": 1, "disagree": 0, "too_close_to_tell": 1}, "on_each_pair's_order": {"agree": 0, "disagree": 0, "too_close_to_tell": 1}, "mean_difference": 0.08, "mean_absolute_difference_as_percent_of_the_mean_size": 41.0, "mean_absolute_difference_in_changes_between_members_as_percent_of_their_mean_size": null}, "RPBE against rev-vdW-DF2": {"on_each_member's_sign": {"agree": 1, "disagree": 0, "too_close_to_tell": 1}, "on_each_pair's_order": {"agree": 0, "disagree": 0, "too_close_to_tell": 1}, "mean_difference": 0.135, "mean_absolute_difference_as_percent_of_the_mean_size": 69.2, "mean_absolute_difference_in_changes_between_members_as_percent_of_their_mean_size": null}}}, {"quantity": "the barrier, as the rise from the reactants to the highest of them, the top and the products, in eV", "methods_and_checks": ["Plane-wave PAW DFT. rev-vdW-DF2 made the structures and vibrations, from starts that learned potentials proposed, and r²SCAN+rVV10, optB88-vdW and RPBE are single points on those structures. optB88-vdW is close kin to rev-vdW-DF2, so their agreement shows little, and RPBE has no dispersion, so it binds large fragments too weakly. A star marks what is adsorbed. Each fragment is alone in its cell on a clean face, where a film that grows is crowded and rough. Energies are electronic, with no zero-point energy unless they say so. Against 15 barriers of small molecules on Ru, Rh, Ir and NiAl, derived from measurements (three are those of functionals that match molecular beams, one of them RPBE), the mean absolute error was 0.41 eV (46% of the mean size) in rev-vdW-DF2, 0.50 (55%) in r²SCAN+rVV10, 0.35 (39%) in optB88-vdW and 0.16 (18%) in RPBE. On average rev-vdW-DF2 put the 7 from the gas 0.56 eV (77%) too low, the 5 splittings on the surface 0.29 eV (31%) too low and the 3 recombinations 0.28 eV (22%) too high. In rev-vdW-DF2, 29 differences between them of over 0.2 eV (0.87 on average) were 58% off, and 86% had the right sign. So rev-vdW-DF2 missed our pass mark (0.2 eV and 25%, with differences under 50% off and 85% right in sign). RPBE met it. Trends between faces are barely tested. No measured case had a halogen, a precursor or a large ligand, or was on Mo or a silicide."], "members": [{"member": "Ni(111)", "rev-vdW-DF2": 0.48, "r²SCAN+rVV10": 0.45, "optB88-vdW": 0.61, "RPBE": 0.66}, {"member": "NiSi(111)", "rev-vdW-DF2": 1.58, "r²SCAN+rVV10": 1.6, "optB88-vdW": 1.69, "RPBE": 1.71}], "agreement": {"margin": 0.05, "all methods but RPBE": {"on_each_member's_sign": {"agree": 2, "disagree": 0}, "on_each_pair's_order": {"agree": 1, "disagree": 0}}, "all methods": {"on_each_member's_sign": {"agree": 2, "disagree": 0}, "on_each_pair's_order": {"agree": 1, "disagree": 0}}, "r²SCAN+rVV10 against rev-vdW-DF2": {"on_each_member's_sign": {"agree": 2, "disagree": 0}, "on_each_pair's_order": {"agree": 1, "disagree": 0}, "mean_difference": -0.005, "mean_absolute_difference_as_percent_of_the_mean_size": 2.4, "mean_absolute_difference_in_changes_between_members_as_percent_of_their_mean_size": 4.5}, "optB88-vdW against rev-vdW-DF2": {"on_each_member's_sign": {"agree": 2, "disagree": 0}, "on_each_pair's_order": {"agree": 1, "disagree": 0}, "mean_difference": 0.12, "mean_absolute_difference_as_percent_of_the_mean_size": 11.7, "mean_absolute_difference_in_changes_between_members_as_percent_of_their_mean_size": 1.8}, "RPBE against rev-vdW-DF2": {"on_each_member's_sign": {"agree": 2, "disagree": 0}, "on_each_pair's_order": {"agree": 1, "disagree": 0}, "mean_difference": 0.155, "mean_absolute_difference_as_percent_of_the_mean_size": 15.0, "mean_absolute_difference_in_changes_between_members_as_percent_of_their_mean_size": 4.5}}}]}